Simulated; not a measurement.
{"formula": "Rb2TbHoTe4", "space_group": "P2/m", "property": "refractive index and optical absorption", "method": {"name": "r²SCAN+rVV10 by independent particles, moved to HSE06's gap, without excitons, local fields, phonons or spin–orbit coupling", "program": "our DFT code", "known_error": "We have no test with 4f electrons held in the core, and in our tests on 54 other crystals with direct gaps over 1.2 eV, it missed the refractive index measured below the gap by 3% on average."}, "notes": ["If p, d or f levels of Te form a band edge, spin–orbit coupling mixes them, which can brighten a weak or forbidden transition, though not one that parity forbids. The 4f electrons of Tb and Ho are held in the core, so every transition from or to them is missing, and the real crystal can absorb light below these onsets.", "The onsets share the error of HSE06's gap. In our tests on six semiconductors with 4f electrons in the core, HSE06's gap was narrower than the measured one, mostly an edge of absorption, by 0.35 eV on average and by up to 0.6.", "The remaining notes are on the crystal's structure and ground state.", "Tb and Ho are calculated as trivalent, with their 4f electrons held in the core, so those moments and levels are left out. Their PAW files are pslibrary's, regenerated with an added f projector that was set by agreement with VASP.", "The gap in r²SCAN+rVV10 is typically 20 to 30% too narrow, by our tests.", "With spin–orbit coupling a gap in r²SCAN+rVV10 is usually too narrow, so it needn't be nearer the real one than the gap without.", "The ground state's values with spin–orbit coupling are our DFT code's without it, plus the changes that VASP finds in r²SCAN, since our DFT code can't add it with our PAW files that hold 4f electrons in the core."], "caution": "Some of these results are doubtful; see the notes after them.", "structure": {"cell": {"a": 7.753, "b": 4.476, "c": 8.821, "beta": 107.03}, "sites": [["Rb", "1a", 0, 0, 0], ["Rb", "1e", 0.5, 0.5, 0], ["Tb", "1f", 0, 0.5, 0.5], ["Ho", "1g", 0.5, 0, 0.5], ["Te", "2m", 0.2359, 0, 0.702], ["Te", "2n", 0.2682, 0.5, 0.2989]], "relaxed_in": "r²SCAN+rVV10", "starting_structure": "a calculated one from the Alexandria database"}, "values": {"refractive_index_at_long_wavelengths": 2.48, "electronic_permittivity": 6.15, "refractive_index_at_589_nm": 2.78, "refractive_index_at_589_nm_by_polarisation": {"perpendicular to the ab plane": 2.58, "along a": 2.87, "along b": 2.87}, "birefringence_at_long_wavelengths": 0.154, "birefringence_at_589_nm": 0.282, "abbe_number": null, "onset_of_direct_absorption_at_1_per_μm_eV": 2.85, "onset_above_band_gap_eV": 0.92, "onset_of_direct_absorption_at_10_per_μm_eV": 2.92, "direct_absorption_at_589_nm_per_μm": 0.009, "efficiency_of_an_ideal_solar_cell_0.5_μm_thick_by_direct_absorption_percent": 4.5}, "ground_state": {"method": "r²SCAN+rVV10", "program": "our DFT code", "energy_above_hull_meV_per_atom": 0, "magnetic_order_without_4f_moments": "none"}, "notes_on_the_results": {"notes": ["Every transition is moved up by 0.37 eV, which makes the least direct gap 1.94 eV, as in HSE06. That is also its band gap, to within 0.02 eV.", "The transition across r²SCAN+rVV10's least direct gap, at Γ, is forbidden or nearly so: its Kane energy 2|p|²/m is under 0.01 eV. The first transition at that point whose mean Kane energy is 1 eV or more lies 0.94 eV higher.", "Direct absorption that is under 1 per μm, but can still matter in a thick piece, begins at the least direct gap of 1.94 eV.", "The polarisations' onsets lie close together: their spread, from where one reaches 1 per μm to where all do, is 0.03 eV.", "Up to 9 eV, the mean ε₂, smoothed by 0.1 eV, has peaks of 11 at 3.2 eV, 8.9 at 5.4 eV, 8.8 at 6.4 eV and 4.2 at 8.1 eV.", "Light of 589 nm lies above the direct gap, so the index there is the real part of a complex one, which we haven't tested and which can change fast with the wavelength. The mean index rises by 0.3634 from 656 to 486 nm, for an Abbe number of 4.9, which doesn't count, since the crystal absorbs at or near those wavelengths.", "Sunlight (AM1.5G) offers 16.2 mA/cm² above the band gap of 1.93 eV, of which a film 500 nm thick on a mirror, with no reflection at its front, absorbs 3.1. With only the radiative loss of a perfect absorber with that gap, a film's efficiency would be 4.5%.", "Spin–orbit coupling, which is left out, narrows the least direct gap by an estimated 0.30 eV, and may move the onsets by as much. The absorption at 589 nm could then be much stronger. A solar cell's efficiency could be far from this one.", "The remaining notes are on the crystal's structure and ground state.", "The ground state's band edges weren't searched for again with spin–orbit coupling, so its gap with that may be too wide."]}, "run_times": {"this_property": ["Our DFT code, HSE06 single point with band energies (8 atoms, 45 k-points, bands at 4 k-points): 82 s on 16 vCPUs (AMD EPYC).", "Our DFT code, r²SCAN+rVV10 single point with independent-particle optics (8 atoms, 60 k-points, 30-point k-mesh for the optics, 112 bands, k·p interpolation between the k-points): 80 s on 4 vCPUs (Intel Xeon).", "Our DFT code, r²SCAN+rVV10 single point with independent-particle optics (8 atoms, 60 k-points, 1 k-point for the optics, 28 empty bands): 36 s on 4 vCPUs (Intel Xeon).", "Together these used 30 vCPU-minutes."]}}